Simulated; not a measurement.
{"formula": "Ba2SrV2O8", "space_group": "R3m", "property": "band gap under pressure", "method": {"name": "r²SCAN, from cells of slightly less and more volume with the shape and atoms relaxed, at 0 K", "program": "dft", "known_error": "In our tests of r²SCAN on nine mostly stiff crystals without moments, the gap's dE/d ln V was on average 1.0 eV from the measured one and its dE/dP 7 meV per GPa, though a soft crystal's error per GPa can be many times that."}, "notes": ["The remaining notes are on the crystal's structure and ground state.", "In our tests on thirteen oxides of pentavalent V, the gap in r²SCAN was from 13% narrower than the measured one to 30% wider, and more often wider."], "values": {"gap_slope_with_pressure_meV_per_GPa": 14.6, "gap_slope_with_log_volume_eV": -1.18, "least_direct_gap_slope_with_log_volume_eV": -1.1, "hydrostatic_bulk_modulus_GPa": 80.8}, "structure": {"cell": {"a": 5.728, "c": 20.931}, "sites": [["Ba", "3a", 0, 0, 0], ["Ba", "3a", 0, 0, 0.2041], ["Sr", "3a", 0, 0, 0.4094], ["V", "3a", 0, 0, 0.6121], ["V", "3a", 0, 0, 0.7957], ["O", "3a", 0, 0, 0.5304], ["O", "3a", 0, 0, 0.8766], ["O", "9b", 0.1628, 0.8372, 0.7687], ["O", "9b", 0.1714, 0.8286, 0.3075]], "relaxed_in": "r²SCAN", "starting_structure": "a calculated one from the Materials Project"}, "ground_state": {"method": "r²SCAN", "program": "dft", "energy_above_hull_meV_per_atom": 9, "band_gap_eV": 4.15, "magnetic_order": "none"}, "notes_on_the_results": {"notes": ["With 2% less and more volume (steps of 0.02 in ln V), and the shape and atoms relaxed, the pressure changes by +1.70 and −1.54 GPa, which is a bulk modulus of 80.8 GPa. Each 1% of volume changes a by 0.41% and c by 0.19%.", "The r²SCAN gap changes by +24 meV when squeezed and by −23 meV when stretched, so dE/d ln V is −1.18 eV and dE/dP is 14.6 meV per GPa.", "The least direct gap changes by +22 meV when squeezed and by −22 meV when stretched, so its dE/d ln V is −1.10 eV and its dE/dP is 13.6 meV per GPa."]}, "run_times": {"this_property": ["r²SCAN relaxation in a fixed cell, 5 runs (13 atoms, 196 k-points): from 10 s (2 steps) to 20 s (6 steps) on 16 vCPUs (AMD EPYC), summing to 79 s.", "r²SCAN single point with band energies, 3 runs (13 atoms, 4×4×4 k-mesh, bands at 27 k-points): 12 to 13 s each on 4 vCPUs (AMD EPYC), summing to 37 s.", "Together these used 24 vCPU-minutes."]}}